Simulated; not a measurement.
{"formula": "MgZnSe2", "space_group": "R3m", "property": "point defect", "of": {"defect": "F on Se's site", "site": ["Se", "3a", 0, 0, 0.6216]}, "method": {"name": "HSE06 supercell at one k-point, with the atoms held where r²SCAN+rVV10 left them after a search in PBEsol, and corrected for its size", "program": "VASP 6.6.1, with our DFT code for the band gap and the permittivities, and pydefect 0.10.1 for the correction"}, "notes": ["Charges from +1 to −1 were calculated, in a supercell of 48 atoms whose images lie 10.8 Å apart. There, at one mean-value k-point, away from Γ, VASP relaxed 13 defect structures with PBEsol, and then, with r²SCAN+rVV10, the best at each charge that the defect held. A relaxation stops, often at its first step in the second functional, once it is predicted to gain under 4 meV more in the first or 8 meV in the second, and that gain is counted. One that runs out of steps may have up to 50 meV left. The size correction (after Kumagai and Oba) uses a static permittivity of 7.7 to 8.2 by axis. Of two sites it is on the one that is lowest at a charge of +1, by 1.08 eV in PBEsol. Its other charges were started only there, and on another site its levels may differ.", "Only the nearest neighbours are listed, so longer bonds may be left out.", "The remaining notes are on the crystal's structure and ground state.", "The gap in r²SCAN+rVV10 is typically 20 to 30% too narrow, by our tests."], "caution": "Some of these results are doubtful; see the notes after them.", "values": {"host_band_gap_eV": 2.77, "stable_charges": [1, -1], "transition_levels": [{"charges": "+1/-1", "above_valence_band_eV": 2.58, "below_conduction_band_eV": 0.19}]}, "structure": {"cell": {"a": 4.084, "c": 20.106}, "sites": [["Mg", "3a", 0, 0, 0], ["Zn", "3a", 0, 0, 0.5001], ["Se", "3a", 0, 0, 0.1279], ["Se", "3a", 0, 0, 0.6216]], "relaxed_in": "r²SCAN+rVV10", "starting_structure": "a calculated one from the Alexandria database"}, "ground_state": {"method": "r²SCAN+rVV10", "program": "our DFT code", "energy_above_hull_meV_per_atom": 32, "magnetic_order": "none"}, "notes_on_the_results": {"notes": ["VASP then ran HSE06 on three of the defect's structures and on the perfect cell, with the atoms held. Those are the states that were stable in r²SCAN or might become so, and the hybrid hasn't tested any other charge. The valence-band top is the perfect cell's highest level, moved by r²SCAN's step from its k-point to the true top, and the gap of 2.8 eV is HSE06's by our DFT code.", "As the Fermi level rises through the gap, the defect's charge goes from +1 to −1. (+1/−1) lies 2.58 eV above the valence-band top and 0.19 eV below the conduction-band bottom. It takes more than one electron at once (negative U), and there the charge 0 lies 0.12 eV higher.", "Counting from the valence-band top, the study from r²SCAN+rVV10's energies, in the same gap, has (+1/−1) at 2.45 eV.", "At a charge of +1, it has 3 Mg at 2.09 Å, where Se had 1 Zn at 2.44 Å and 3 Mg at 2.53 Å (of which 1 Zn is now 3.84 Å away), and lies 0.7 Å off the site. At a charge of −1, it has 3 Mg at 1.99 to 2.10 Å, where Se had 1 Zn at 2.44 Å and 3 Mg at 2.53 Å (of which 1 Zn is now 3.09 Å away), and lies 1.3 Å off the site.", "HSE06 often makes so wide a gap too narrow, by a few tenths of an eV or, in the widest, by over 2 eV, so levels may lie further from one edge or both than is given, and one just inside the true gap may be missed.", "The remaining notes are on the crystal's structure and ground state.", "Another structure of this formula, one from Alexandria in space group Pna2_1, lies 8 meV per atom below the crystal."], "on_the_method": {"known_error": "Twenty donors' levels were 0.13 eV from measured ones on average, but the eight deeper than 0.1 eV were 0.3 off and the worst 1.2."}}, "run_times": {"this_property": ["Our DFT code, r²SCAN single point, 2 runs (4 atoms): 5 s (108 k-points) and 8 s (500 k-points) on 4 vCPUs (AMD EPYC).", "Our DFT code, r²SCAN single point with band energies, 2 runs (4 atoms, 108 k-points): 4 s (bands at 3 k-points) and 6 s (bands at 68 k-points) on 4 vCPUs (AMD EPYC).", "Our DFT code, HSE06 single point (4 atoms, 108 k-points): 12 s on 16 vCPUs (AMD EPYC).", "Our DFT code, r²SCAN single point with band energies (4 atoms, 196 k-points, bands at 4 k-points): 4 s on 4 vCPUs (AMD EPYC).", "Our DFT code, r²SCAN DFPT Γ-point phonons, permittivity and Born charges with their ground state (4 atoms, 196 k-points, further k-points of its own for the field's response): 30 s on 4 vCPUs (AMD EPYC).", "pydefect, finite-size charge corrections, 17 runs: 2 to 3 s each on 4 vCPUs, summing to 37 s.", "Its runs, timed or not, include those on the perfect crystal, and the semilocal search for the defect's structures."]}}